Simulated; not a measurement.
{"formula": "Li2NiW2O8", "space_group": "P-1", "property": "electronic permittivity and Born charges", "method": {"name": "HSE06 perturbation theory, with the ions held, on the structure from r²SCAN+U (U = 2.4 eV on Ni and 3 eV on W), in its magnetic order", "program": "dft", "known_error": "In our tests of HSE06 on 15 magnetic insulators, beside four in which it gave no value or didn't finish, the electronic permittivity was typically 6% from the measured one, and no crystal's mean error was much over 10%, except in two compounds of Eu, whose values were 20 and 51% too high."}, "notes": ["The indices and the reflectance, at normal incidence, hold well below the gap and above the vibrations, and the polarisability is by Clausius and Mossotti's relation. A single permittivity is a mean over directions, and the single index and the reflectance follow from the mean electronic permittivity. The principal indices are listed lowest first, and the birefringence is their spread.", "Tensors have x along a and y in the plane of a and b, and a Born tensor is that of the atom at its site's listed position, with a row for each direction of the field. An element's sites are numbered in the structure's order.", "The structure's stability wasn't tested in HSE06.", "The values leave out spin–orbit coupling.", "The remaining notes are on the crystal's structure and ground state.", "In our tests on oxides of divalent Mn or Ni, the gap in r²SCAN with a U was mostly too narrow, by up to 1.8 eV.", "r²SCAN+U can choose the wrong magnetic order, or give one to a crystal that really has none."], "structure": {"cell": {"a": 4.904, "b": 5.595, "c": 5.825, "alpha": 108.88, "beta": 91.48, "gamma": 115.45}, "sites": [["Li", "2i", 0.4684, 0.9315, 0.2549], ["Ni", "1a", 0, 0, 0], ["W", "2i", 0.2372, 0.4661, 0.6679], ["O", "2i", 0.012, 0.7526, 0.1883], ["O", "2i", 0.0484, 0.7211, 0.6683], ["O", "2i", 0.457, 0.2752, 0.5425], ["O", "2i", 0.466, 0.241, 0.0769]], "relaxed_in": "r²SCAN+U (U = 2.4 eV on Ni and 3 eV on W)", "starting_structure": "a measured one from the Crystallography Open Database"}, "values": {"electronic_permittivity": 4.18, "refractive_index": 2.05, "principal_refractive_indices": [2.001, 2.033, 2.101], "birefringence": 0.1, "reflectance_below_the_gap": 0.118, "electronic_polarisability_Å3_per_formula_unit": 16.5, "electronic_permittivity_tensor": [[4.34, 0.12, 0.08], [0.12, 4.05, 0.04], [0.08, 0.04, 4.17]], "born_charges_e": [{"site": "Li", "mean": 1.29, "tensor": [[1.24, -0.11, 0.03], [0.03, 1.48, 0.13], [-0.19, 0.2, 1.16]]}, {"site": "Ni", "mean": 2.61, "tensor": [[2.06, 0.41, -0.4], [0.03, 2.99, 0.17], [0.32, 0.23, 2.79]]}, {"site": "W", "mean": 5.79, "tensor": [[6.74, 0.3, 0.3], [0.27, 4.9, 0.05], [-0.01, -0.13, 5.73]]}, {"site": "O1", "mean": -1.95, "tensor": [[-1.41, -0.7, 0.34], [-0.84, -2.89, 1.08], [0.41, 1.18, -1.56]]}, {"site": "O2", "mean": -2.34, "tensor": [[-2.86, 0.86, -0.7], [0.74, -1.6, -0.34], [-0.57, -0.26, -2.55]]}, {"site": "O3", "mean": -2.05, "tensor": [[-3.01, 0.27, 1.01], [0.33, -1.59, -0.01], [0.99, 0.06, -1.54]]}, {"site": "O4", "mean": -2.05, "tensor": [[-1.73, -0.83, -0.78], [-0.56, -1.8, -1.0], [-0.79, -1.17, -2.63]]}]}, "ground_state": {"method": "r²SCAN+U", "program": "dft", "energy_above_hull_meV_per_atom": 0, "magnetic_order": "antiferromagnetic"}, "run_times": {"this_property": ["HSE06 single point (26 atoms, 12 k-points, spin-polarised): 34 s on 16 vCPUs (Intel Xeon).", "HSE06 DFPT permittivity and Born charges with their ground state (26 atoms, 12 k-points, spin-polarised): 34 min on 16 vCPUs (Intel Xeon).", "Together these used 9.1 vCPU-hours."]}}